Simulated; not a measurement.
{"material": "amorphous Sc₀.₆Y₀.₄O₁.₅ on monolayer MoS₂", "family": "amorphous insulators on monolayer channels", "design": {"channel": "MoS2", "host": "Sc", "guest": "Y", "share": 0.4, "nitrogen": 0}, "what": "one periodic stack of amorphous Sc₀.₆Y₀.₄O₁.₅ and monolayer MoS₂, with two interfaces", "formula": "Mo12Sc28Y18H8O73S24", "method": "A stack is periodic, with one perfect trigonal prismatic sheet of 12 formula units between the two faces of a film of the insulator. The film was melted and quenched alone by the learned potential PET-MAD, with every mass set to 25 u, and four hydrogens on each face, which extra anions balance (two H₂O in an oxide). Restraints kept it within 21 Å, the anions apart, and each hydrogen on an anion near its face. That potential, with D3's dispersion, laid the sheet on the film and set the stack's height. Then r²SCAN+rVV10 relaxed its atoms for up to about eight steps at Γ, and r²SCAN at one other k-point lined up the sheet and the film's middle by the potentials at their atoms. The insulator's edges are medians over 6 cells of the glass alone, which PET-MAD quenched and r²SCAN relaxed. They are from PBE0 with 1/ε∞ of exact exchange, in one snapshot of PET-MAD's zero-point and 300 K vibrations. The sheet is cut from the 2H crystal, as r²SCAN+rVV10 relaxes that. Its edges are the free sheet's in HSE06, each moved as spin–orbit coupling moves r²SCAN's. The code is our DFT code, but for the crystal, the spin–orbit shifts and the glass's ε∞, which are VASP's.", "check_against_measurements": {"summary": "This method failed its check, against 20 barriers for holes by photoemission on MoS₂ and WS₂ of one or more layers. A change of insulator was 1.31 eV off (root mean square), where 0.5 was allowed and predicting no change gives 1.28. The values were 1.0 eV off, and the worst, one each of TiO₂ and ZnO, 2.5 eV. Three changes of channel on silica were 0.95 eV off, against 0.57. Six conduction edges by internal photoemission were from 0.4 eV too low to 1.4 eV too high. These figures are from before hydrogen was tethered to the anions in the melt. The channel's gap, which the barrier for electrons subtracts, is unchecked, as are the density, the permittivity and the bonds.", "properties": {}}, "caveats": ["The barriers rest on the dipoles of the film's faces, which the potential and the assumed amount of hydrogen set, and the standard errors leave that out. The potential feels no long-range field, and nothing keeps a film unpolarised. So a stack's barriers are for the film's middle, between faces whose own can differ by 2 eV. An insulator that is grown on a sheet may meet it quite differently, and its screening of the sheet's gap isn't included.", "A stack has a gap if r²SCAN gives it over 0.3 eV at its one k-point. The others are averaged in, and the mean is unsound if they are the majority.", "By our own rule, a cell is partly crystallised if its cations' strongest Bragg peak is over half a perfect crystal's. Glassy ones have 0.15 to 0.4 of it, and some lie between.", "The hybrid's gaps of these glasses can miss those of real films by about 2 eV either way. Silica's is 9.9 eV against a measured 8.9 (Afanas'ev and Stesmans, 2000).", "The quick quench leaves defects in some films, such as molecules of water, or silicon with under four anions."], "this_stack": {"electron_barrier_ev": 3.033, "hole_barrier_ev": 0.688, "r2scan_gap_at_one_k_point_ev": 1.8}, "mean_of_all_stacks": {"electron_barrier_ev": 3.191, "hole_barrier_ev": 0.532, "percent_with_a_gap": 100.0}, "partly_crystallised": false, "strongest_bragg_peak_of_the_cations": 0.31, "closest_pair_across_without_hydrogen": {"atoms": "S–O", "angstrom": 2.87}, "hydrogens_on_no_anion": 0, "oxygens_with_two_or_more_hydrogens": 0, "quench_ps": 14.7, "structure_from_learned_potential": {"lattice_angstrom": [[11.0, 0.0, 0.0], [-5.5, 9.526, 0.0], [0.0, 0.0, 25.227]], "sites_fractional": [["Mo", 0.1627, 0.6883, 0.0647], ["S", 0.83, 0.3552, 0.0049], ["S", 0.8318, 0.3587, 0.1277], ["Mo", 0.3291, 0.024, 0.0656], ["S", 0.9957, 0.6896, 0.003], ["S", 0.995, 0.6932, 0.1234], ["Mo", 0.1644, 0.1898, 0.0662], ["S", 0.8277, 0.8571, 0.0037], ["S", 0.8307, 0.856, 0.1273], ["Mo", 0.3306, 0.5226, 0.0663], ["S", 0.9972, 0.1889, 0.005], ["S", 0.9976, 0.1898, 0.1282], ["Mo", 0.4968, 0.8555, 0.067], ["S", 0.164, 0.521, 0.0041], ["S", 0.1645, 0.5242, 0.1274], ["Mo", 0.4973, 0.3574, 0.0663], ["S", 0.1645, 0.0255, 0.0033], ["S", 0.1622, 0.0221, 0.1271], ["Mo", 0.6631, 0.6895, 0.0659], ["S", 0.3308, 0.3566, 0.0048], ["S", 0.331, 0.3569, 0.1279], ["Mo", 0.8298, 0.0225, 0.0666], ["S", 0.4963, 0.6897, 0.0048], ["S", 0.4973, 0.6892, 0.1283], ["Mo", 0.6638, 0.1894, 0.0667], ["S", 0.3314, 0.8569, 0.0043], ["S", 0.3262, 0.8557, 0.1265], ["Mo", 0.8277, 0.5223, 0.065], ["S", 0.4983, 0.1908, 0.0048], ["S", 0.4969, 0.1905, 0.1277], ["Mo", 0.9961, 0.8596, 0.0641], ["S", 0.6615, 0.5227, 0.004], ["S", 0.664, 0.524, 0.1277], ["Mo", 0.9981, 0.3563, 0.0663], ["S", 0.6628, 0.0223, 0.0053], ["S", 0.6629, 0.0226, 0.1287], ["Sc", 0.7235, 0.3262, 0.658], ["O", 0.6674, 0.9392, 0.3706], ["O", 0.9927, 0.5034, 0.561], ["Sc", 0.3858, 0.1673, 0.5322], ["Sc", 0.1988, 0.6561, 0.3658], ["Y", 0.8953, 0.0293, 0.7445], ["Sc", 0.7172, 0.0468, 0.5366], ["O", 0.5256, 0.587, 0.2927], ["Y", 0.8037, 0.867, 0.4092], ["Y", 0.5933, 0.9631, 0.7219], ["O", 0.677, 0.8057, 0.7111], ["Sc", 0.2405, 0.3333, 0.5382], ["O", 0.1601, 0.0134, 0.3586], ["O", 0.7858, 0.2191, 0.4904], ["Y", 0.5203, 0.2097, 0.4046], ["O", 0.9327, 0.4003, 0.6662], ["Y", 0.558, 0.3693, 0.7582], ["O", 0.3696, 0.0482, 0.2373], ["Sc", 0.41, 0.0906, 0.6795], ["O", 0.6246, 0.2877, 0.8296], ["O", 0.9649, 0.1571, 0.3724], ["O", 0.3511, 0.3962, 0.7487], ["Y", 0.1256, 0.954, 0.7525], ["O", 0.5247, 0.9161, 0.4981], ["Sc", 0.135, 0.9625, 0.6153], ["O", 0.6046, 0.1747, 0.7112], ["O", 0.595, 0.8706, 0.5874], ["Sc", 0.7718, 0.1289, 0.3379], ["O", 0.627, 0.5845, 0.7679], ["Y", 0.499, 0.7034, 0.5211], ["O", 0.3159, 0.1497, 0.4523], ["O", 0.8334, 0.5539, 0.495], ["Sc", 0.4895, 0.8679, 0.4197], ["O", 0.0252, 0.4466, 0.4391], ["O", 0.4303, 0.7576, 0.76], ["O", 0.4918, 0.3195, 0.6733], ["Sc", 0.1064, 0.3039, 0.3184], ["O", 0.9621, 0.9038, 0.6907], ["O", 0.2938, 0.649, 0.5592], ["Y", 0.8681, 0.4991, 0.4134], ["O", 0.2578, 0.3342, 0.369], ["O", 0.0834, 0.7147, 0.4163], ["O", 0.7741, 0.4786, 0.7242], ["O", 0.1836, 0.1217, 0.557], ["O", 0.4732, 0.2328, 0.319], ["O", 0.1549, 0.3503, 0.6079], ["O", 0.0714, 0.2374, 0.7046], ["Sc", 0.0252, 0.8101, 0.3255], ["Sc", 0.9703, 0.5144, 0.7359], ["Y", 0.6036, 0.4924, 0.4907], ["O", 0.7616, 0.6564, 0.6492], ["O", 0.1939, 0.2375, 0.2605], ["Y", 0.1472, 0.5458, 0.6251], ["Y", 0.6812, 0.52, 0.3156], ["Sc", 0.5629, 0.1833, 0.2602], ["Y", 0.4091, 0.5445, 0.4007], ["O", 0.8933, 0.0727, 0.5785], ["O", 0.1765, 0.5576, 0.717], ["O", 0.8173, 0.7565, 0.3385], ["Sc", 0.4909, 0.6265, 0.7295], ["Y", 0.7706, 0.8622, 0.6264], ["O", 0.2276, 0.0981, 0.6803], ["O", 0.4016, 0.978, 0.4047], ["O", 0.9175, 0.2533, 0.2722], ["Sc", 0.9899, 0.0216, 0.5187], ["Sc", 0.2051, 0.9226, 0.4381], ["O", 0.7425, 0.0603, 0.7882], ["O", 0.4283, 0.3544, 0.5632], ["O", 0.7516, 0.2641, 0.3823], ["O", 0.2025, 0.7897, 0.3162], ["O", 0.0956, 0.1405, 0.8013], ["O", 0.1038, 0.4795, 0.3214], ["O", 0.645, 0.6427, 0.5564], ["O", 0.0959, 0.9106, 0.2593], ["O", 0.4265, 0.5324, 0.6563], ["O", 0.1255, 0.7675, 0.6188], ["O", 0.0239, 0.9487, 0.4482], ["Y", 0.5378, 0.8128, 0.2864], ["Y", 0.1485, 0.3693, 0.7707], ["Sc", 0.1575, 0.1539, 0.4129], ["O", 0.901, 0.8475, 0.792], ["O", 0.3829, 0.4741, 0.4841], ["O", 0.712, 0.4345, 0.5953], ["Sc", 0.5704, 0.4977, 0.6185], ["Sc", 0.9329, 0.2179, 0.6345], ["O", 0.401, 0.887, 0.6683], ["Sc", 0.8073, 0.6955, 0.7258], ["Sc", 0.2421, 0.829, 0.2398], ["O", 0.9054, 0.5738, 0.3306], ["O", 0.4053, 0.7158, 0.353], ["Sc", 0.9338, 0.2383, 0.4448], ["Sc", 0.2852, 0.3155, 0.6716], ["O", 0.3218, 0.671, 0.4435], ["Y", 0.9006, 0.6515, 0.5815], ["O", 0.0607, 0.726, 0.7456], ["O", 0.5775, 0.2787, 0.4948], ["O", 0.0943, 0.2277, 0.4795], ["O", 0.234, 0.8671, 0.51], ["Sc", 0.9357, 0.4633, 0.2752], ["Y", 0.3817, 0.8751, 0.5788], ["Sc", 0.2555, 0.0945, 0.2873], ["O", 0.9514, 0.867, 0.5737], ["O", 0.6069, 0.6995, 0.4426], ["O", 0.6318, 0.457, 0.4002], ["Sc", 0.7817, 0.2313, 0.8253], ["O", 0.8193, 0.0027, 0.4777], ["O", 0.9592, 0.3827, 0.7923], ["O", 0.3723, 0.0616, 0.5991], ["O", 0.6333, 0.0538, 0.2792], ["O", 0.8434, 0.208, 0.893], ["O", 0.7947, 0.0576, 0.6764], ["O", 0.3293, 0.9793, 0.7514], ["O", 0.7274, 0.3877, 0.2584], ["Sc", 0.2737, 0.7746, 0.7298], ["Y", 0.1415, 0.6317, 0.4938], ["Sc", 0.7837, 0.3559, 0.5375], ["O", 0.7463, 0.2091, 0.5965], ["O", 0.3832, 0.7736, 0.2343], ["O", 0.0528, 0.6223, 0.2266], ["H", 0.4435, 0.5205, 0.2733], ["H", 0.1571, 0.2198, 0.225], ["H", 0.9985, 0.6309, 0.1981], ["H", 0.8734, 0.1956, 0.2415], ["H", 0.0686, 0.1123, 0.8376], ["H", 0.6008, 0.2966, 0.8655], ["H", 0.8536, 0.8138, 0.8253], ["H", 0.8786, 0.2622, 0.9247]]}, "structure_after_r2scan": {"lattice_angstrom": [[11.0, 0.0, 0.0], [-5.5, 9.526, 0.0], [0.0, 0.0, 25.227]], "sites_fractional": [["Mo", 0.2094, 0.7525, 0.0673], ["S", 0.8753, 0.419, 0.0062], ["S", 0.8758, 0.4188, 0.1295], ["Mo", 0.3752, 0.0856, 0.0678], ["S", 0.0422, 0.7529, 0.0053], ["S", 0.0438, 0.7576, 0.1278], ["Mo", 0.2099, 0.2534, 0.0681], ["S", 0.8743, 0.9201, 0.0056], ["S", 0.8771, 0.9204, 0.1297], ["Mo", 0.3764, 0.5867, 0.0686], ["S", 0.0427, 0.2527, 0.0061], ["S", 0.0427, 0.2531, 0.13], ["Mo", 0.5424, 0.9188, 0.0688], ["S", 0.2103, 0.5858, 0.0059], ["S", 0.2091, 0.5864, 0.1298], ["Mo", 0.5431, 0.4196, 0.0689], ["S", 0.2105, 0.0883, 0.0054], ["S", 0.2086, 0.0859, 0.1296], ["Mo", 0.7095, 0.753, 0.0682], ["S", 0.3773, 0.4205, 0.0067], ["S", 0.3758, 0.4195, 0.1307], ["Mo", 0.8754, 0.0863, 0.068], ["S", 0.5426, 0.7531, 0.0066], ["S", 0.5434, 0.7528, 0.1309], ["Mo", 0.7088, 0.2519, 0.0682], ["S", 0.3771, 0.9195, 0.0059], ["S", 0.3745, 0.9185, 0.1293], ["Mo", 0.8759, 0.5864, 0.0679], ["S", 0.5428, 0.2533, 0.0064], ["S", 0.5413, 0.2506, 0.1305], ["Mo", 0.0429, 0.9218, 0.0667], ["S", 0.7086, 0.5856, 0.0065], ["S", 0.7104, 0.5869, 0.1305], ["Mo", 0.0431, 0.4199, 0.0678], ["S", 0.7077, 0.0848, 0.0066], ["S", 0.7096, 0.0862, 0.1306], ["Sc", 0.7099, 0.3063, 0.6577], ["O", 0.6511, 0.9179, 0.3688], ["O", 0.9801, 0.4855, 0.5596], ["Sc", 0.3726, 0.1484, 0.5324], ["Sc", 0.1813, 0.6272, 0.3661], ["Y", 0.8834, 0.0111, 0.7432], ["Sc", 0.7051, 0.0301, 0.5349], ["O", 0.5224, 0.5772, 0.2876], ["Y", 0.7908, 0.8513, 0.4088], ["Y", 0.5812, 0.9452, 0.7233], ["O", 0.666, 0.7892, 0.711], ["Sc", 0.2291, 0.3156, 0.5382], ["O", 0.1497, 0.9938, 0.359], ["O", 0.7789, 0.2067, 0.489], ["Y", 0.5071, 0.1911, 0.405], ["O", 0.9201, 0.3814, 0.6653], ["Y", 0.5462, 0.3512, 0.7572], ["O", 0.3551, 0.0299, 0.2365], ["Sc", 0.3972, 0.0705, 0.6794], ["O", 0.6132, 0.2701, 0.8285], ["O", 0.9497, 0.1379, 0.3715], ["O", 0.3396, 0.3782, 0.7479], ["Y", 0.1131, 0.9348, 0.7527], ["O", 0.5125, 0.8987, 0.4966], ["Sc", 0.12, 0.9428, 0.6162], ["O", 0.5916, 0.156, 0.7119], ["O", 0.5817, 0.8536, 0.5862], ["Sc", 0.7572, 0.1093, 0.3378], ["O", 0.6173, 0.5669, 0.7668], ["Y", 0.4866, 0.686, 0.5205], ["O", 0.3035, 0.132, 0.4523], ["O", 0.8198, 0.5345, 0.4942], ["Sc", 0.4743, 0.8468, 0.4186], ["O", 0.0177, 0.4337, 0.4334], ["O", 0.4176, 0.7393, 0.7599], ["O", 0.4805, 0.3001, 0.6724], ["Sc", 0.0915, 0.2832, 0.3169], ["O", 0.9525, 0.8871, 0.6893], ["O", 0.28, 0.631, 0.5579], ["Y", 0.8527, 0.48, 0.4126], ["O", 0.243, 0.3152, 0.3675], ["O", 0.0681, 0.6986, 0.4135], ["O", 0.7619, 0.4593, 0.7229], ["O", 0.1712, 0.1044, 0.5573], ["O", 0.4578, 0.2131, 0.3189], ["O", 0.1426, 0.3327, 0.6073], ["O", 0.0595, 0.2192, 0.7033], ["Sc", 0.0144, 0.7873, 0.3286], ["Sc", 0.9578, 0.4955, 0.7352], ["Y", 0.5892, 0.473, 0.4911], ["O", 0.7496, 0.6393, 0.6486], ["O", 0.1769, 0.2135, 0.259], ["Y", 0.1337, 0.5278, 0.6242], ["Y", 0.6675, 0.5003, 0.3149], ["Sc", 0.5482, 0.164, 0.2608], ["Y", 0.3992, 0.5242, 0.4006], ["O", 0.8792, 0.0536, 0.5777], ["O", 0.1629, 0.5385, 0.7162], ["O", 0.8069, 0.7327, 0.3411], ["Sc", 0.48, 0.6091, 0.7294], ["Y", 0.7564, 0.8442, 0.6259], ["O", 0.2164, 0.0803, 0.681], ["O", 0.3886, 0.9596, 0.4034], ["O", 0.9003, 0.2317, 0.271], ["Sc", 0.9781, 0.0042, 0.5186], ["Sc", 0.1928, 0.9052, 0.4375], ["O", 0.7343, 0.0437, 0.7893], ["O", 0.417, 0.3366, 0.5627], ["O", 0.7347, 0.2457, 0.3804], ["O", 0.1897, 0.7642, 0.3156], ["O", 0.0822, 0.1238, 0.8004], ["O", 0.0904, 0.4589, 0.317], ["O", 0.6319, 0.6244, 0.5561], ["O", 0.0822, 0.8872, 0.2605], ["O", 0.4152, 0.5143, 0.6563], ["O", 0.1119, 0.7488, 0.6194], ["O", 0.012, 0.9325, 0.4476], ["Y", 0.5195, 0.7936, 0.2857], ["Y", 0.1361, 0.3511, 0.7695], ["Sc", 0.1459, 0.1361, 0.4126], ["O", 0.8892, 0.8297, 0.7912], ["O", 0.3709, 0.4566, 0.4837], ["O", 0.6999, 0.4169, 0.5953], ["Sc", 0.5583, 0.4794, 0.6184], ["Sc", 0.9203, 0.1996, 0.6336], ["O", 0.3897, 0.8687, 0.6681], ["Sc", 0.7979, 0.6771, 0.7248], ["Sc", 0.2246, 0.8092, 0.2402], ["O", 0.8911, 0.5504, 0.329], ["O", 0.3887, 0.6892, 0.3517], ["Sc", 0.9259, 0.2236, 0.4437], ["Sc", 0.2727, 0.2958, 0.6711], ["O", 0.3075, 0.6512, 0.4424], ["Y", 0.8876, 0.6335, 0.5809], ["O", 0.0457, 0.7068, 0.7447], ["O", 0.5652, 0.2594, 0.4947], ["O", 0.0839, 0.2113, 0.479], ["O", 0.2208, 0.8474, 0.5091], ["Sc", 0.9211, 0.4423, 0.2731], ["Y", 0.3704, 0.8569, 0.5787], ["Sc", 0.2423, 0.0757, 0.2877], ["O", 0.939, 0.8491, 0.5732], ["O", 0.5942, 0.6845, 0.4422], ["O", 0.6131, 0.4378, 0.3995], ["Sc", 0.7707, 0.2152, 0.8251], ["O", 0.8089, 0.9886, 0.4764], ["O", 0.9477, 0.3646, 0.7924], ["O", 0.3582, 0.0418, 0.5989], ["O", 0.6205, 0.0349, 0.2776], ["O", 0.8276, 0.2112, 0.8974], ["O", 0.7811, 0.0402, 0.676], ["O", 0.3157, 0.9583, 0.7511], ["O", 0.7129, 0.3674, 0.2566], ["Sc", 0.2609, 0.7556, 0.729], ["Y", 0.1284, 0.6146, 0.4929], ["Sc", 0.7696, 0.3377, 0.5373], ["O", 0.7331, 0.1904, 0.5955], ["O", 0.3695, 0.7573, 0.23], ["O", 0.0294, 0.6075, 0.223], ["H", 0.4386, 0.5096, 0.269], ["H", 0.1363, 0.1923, 0.224], ["H", 0.9663, 0.6387, 0.2109], ["H", 0.8439, 0.1691, 0.243], ["H", 0.0534, 0.0944, 0.8365], ["H", 0.5953, 0.2842, 0.8647], ["H", 0.8361, 0.7926, 0.8232], ["H", 0.8883, 0.2906, 0.919]]}, "definitions": "The barrier for holes is the channel's valence edge less the insulator's, and that for electrons is the insulator's conduction edge less the channel's. By our own rule, the glass's valence edge passes over one filled level for every 20 anions, which in oxides usually puts it 0.2 to 0.7 eV under the highest, and with nitrogen can put it further. Its conduction edge passes over up to as many empty levels that are spread over fewer than ten atoms.", "run_times": ["r²SCAN and HSE06 on the channel in our DFT code, 2 runs (3 to 12 atoms): 8 to 30 s each on 16 vCPUs (AMD EPYC, Intel Xeon).", "melt, quench and vibrations of the glass with PET-MAD, 6 runs (100 atoms): 2,386 to 2,491 s each on 4 vCPUs (AMD EPYC).", "r²SCAN relaxation of the glass in our DFT code, 6 runs (100 atoms): 140 to 402 s each on 16 vCPUs (AMD EPYC, Intel Xeon).", "levels of the glass in our DFT code, once with HSE06 and twice with dielectric-dependent PBE0, 6 runs (100 atoms): 221 to 456 s each on 16 vCPUs (AMD EPYC, Intel Xeon).", "melt and quench of the film with PET-MAD, 16 runs (127 atoms): 1,159 to 7,554 s each on 4 vCPUs (AMD EPYC, Intel Xeon).", "relaxation of the sheet on the film with PET-MAD and D3, 16 runs (163 atoms): 347 to 991 s each on 4 vCPUs (AMD EPYC, Intel Xeon).", "r²SCAN+rVV10 relaxation of the stack in our DFT code, 16 runs (163 atoms): 68 to 150 s each on 16 vCPUs (AMD EPYC, Intel Xeon)."]}